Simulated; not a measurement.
{"material": "amorphous SiO₂/largely crystalline HfO₂ with an oxide layer of 75% Zr and 25% Na", "family": "dipole layers between amorphous silica and largely crystalline hafnia", "design": {"dopant": "Zr", "codopant": "Na", "share": 25}, "added_cations_1e14_per_cm2": {"Na": 1.81, "Zr": 5.44}, "method": "Learned potentials made this structure. NEP89 quenched the two films, and PET-MAD relaxed them, and then, with every mass set to 25 u, melted the middle of the stack at 5000 K, held it at 3200 K for 4.5 ps, cooled it to 1400 K in 9 ps and then to 100 K, and relaxed it. r²SCAN at 500 eV (PAW, Γ point, dipole correction) then relaxed it for up to 12 steps, towards 0.12 eV/Å. Atoms tagged 0 stayed where the potentials put them, and those tagged 2 moved as one body. The undoped stacks' and crystalline oxides' values were calculated beforehand in the DFT code, with the same PAW files. A threshold shift is the vacuum step of a blank, which is the same stack with a layer of HfO₂, less this stack's.", "check_against_measurements": "This method missed its check: for six elements, differences between mean shifts were 0.32 V off, where 0.25 was allowed and predicting no change gives 0.44. That supports a large change's direction, and not its size. The other quantities are unchecked. No measured shift was compared for Na. No measured shift was compared for Zr.", "limits": "There is no silicon channel, gate metal or fixed charge, and the layer was put at the interface by hand. The potentials have no explicit long-range electrostatics. PET-MAD's energies favour large dipoles more than r²SCAN's do, so it probably exaggerates differences between layers. The slab's free faces can set its gap. The melt's height is fixed by an assumed volume for each oxide, which the added thickness mostly repeats.", "note": "This is one small glass. Its step scatters from glass to glass by 0.6 to 1.2 V, depending on the layer, so only the mean of many is a prediction. A state's shares are as the DFT code divides it among the atoms, and another division would give other shares.", "zero_of_the_shifts": "The blank only adds HfO₂ to HfO₂, which should shift nothing, yet its vacuum step lies 0.26 ± 0.05 V from that of the stack with no layer, for an unknown cause. So the zero of these shifts is unsure by about that much, and those from the blank were mostly more negative than the measured ones.", "threshold_shift_of_all_cells_V": {"mean": -0.462, "standard_error": 0.076, "cells": 128, "mean_from_the_stack_with_no_layer": -0.198}, "r2SCAN": {"vacuum_step_hafnia_less_silica_eV": -0.101, "slab_gap_eV": 3.952, "highest_filled_state_shares": {"O": 0.95, "Si": 0.0, "Hf": 0.05, "Na": 0.0, "Zr": 0.0}, "lowest_empty_state_shares": {"O": 0.66, "Si": 0.23, "Hf": 0.01, "Na": 0.05, "Zr": 0.06}, "threshold_shift_V": -1.544, "largest_force_left_eV_per_angstrom": 0.103, "dopants": {"Na": {"effective_coordination_number": 3.86, "oxygen_bond_angstrom": 2.381, "share_of_its_oxygens_on_Si": 0.78, "share_of_its_oxygens_on_Hf": 0.22}, "Zr": {"effective_coordination_number": 5.56, "oxygen_bond_angstrom": 2.086, "share_of_its_oxygens_on_Si": 0.31, "share_of_its_oxygens_on_Hf": 0.69}}, "Si_O_Si_bridges": 43, "oxygens_on_one_Si": 10, "O_O_bonds": 0}, "structure_from_the_learned_potentials": {"cell_angstrom": [10.5, 10.5, 29.0], "elements": "O Si Si O O Si Si O O Si O O Si O O O O O Si O O O O O O O O O Si O O Si O O O Si Si O O O Si O O O Si O O Si O O Si Si Si O Si O O O O Si O O Si Si Si O Si Si O O O O O O Hf O Hf Hf O O O O Hf Hf O Hf O O O O O O Hf Hf O O Hf Hf O O Hf O O Hf Hf O O O O Hf Hf O O Hf O O Hf O O O O O Hf O O Hf O Hf O Hf O O O O Hf O O O Hf O O O O Hf Na Zr O O O O Na O O Zr O O Zr Zr O O O Zr Zr O O", "tags": "011101000001011010001111010101010000000011110111101000111001010111011001112211222121221112221211221122122221111211211122121212111222221211221121111111111111111111111", "positions_angstrom": [[0.079, 10.281, 7.708], [6.084, 3.803, 13.031], [4.894, 5.638, 16.221], [1.155, 3.566, 9.893], [1.404, 2.57, 7.504], [6.759, 3.324, 9.107], [5.028, 10.358, 7.072], [2.867, 2.865, 5.394], [10.083, 4.404, 7.727], [9.795, 4.608, 6.116], [2.537, 8.238, 8.476], [4.822, 4.334, 13.842], [1.362, 2.436, 5.882], [9.032, 8.136, 11.729], [4.732, 0.218, 11.088], [9.0, 10.304, 5.548], [7.835, 6.613, 10.118], [5.268, 10.115, 8.651], [1.043, 3.939, 8.304], [8.203, 4.44, 5.765], [8.739, 9.111, 9.277], [3.537, 6.122, 15.462], [1.468, 1.284, 11.3], [0.761, 9.386, 10.117], [4.459, 1.349, 6.768], [9.905, 10.468, 12.275], [0.972, 0.906, 5.492], [8.048, 3.807, 10.089], [0.024, 10.211, 6.07], [3.111, 6.371, 12.274], [4.045, 9.175, 6.539], [4.938, 1.813, 10.867], [6.815, 3.069, 7.548], [0.403, 8.743, 5.549], [2.076, 5.134, 7.909], [9.358, 0.05, 8.76], [3.682, 5.298, 8.131], [0.218, 3.483, 5.355], [10.279, 6.094, 5.666], [7.656, 1.917, 5.429], [7.173, 5.194, 10.508], [10.303, 8.655, 14.104], [7.388, 3.227, 13.803], [6.047, 2.023, 9.702], [0.621, 7.326, 6.289], [3.714, 5.663, 9.734], [3.558, 2.508, 10.391], [5.123, 9.434, 10.171], [6.583, 8.884, 10.654], [2.228, 7.192, 6.078], [9.225, 9.175, 13.021], [4.264, 2.882, 6.24], [7.805, 0.562, 6.294], [8.265, 0.832, 7.839], [0.328, 0.227, 10.963], [6.687, 5.035, 12.04], [6.035, 4.776, 9.399], [6.435, 10.212, 6.29], [4.238, 3.925, 7.497], [3.184, 6.824, 10.734], [4.31, 6.599, 7.377], [1.536, 7.024, 10.368], [3.308, 7.849, 7.087], [2.089, 2.792, 11.023], [1.104, 8.05, 9.159], [9.778, 1.008, 9.969], [7.058, 3.302, 5.977], [8.025, 8.203, 10.434], [7.794, 9.122, 13.741], [5.545, 3.432, 5.36], [0.199, 7.421, 7.873], [2.172, 3.587, 12.4], [9.871, 9.041, 17.838], [6.7, 3.597, 19.137], [4.165, 3.815, 22.119], [0.283, 3.818, 23.593], [5.593, 9.213, 19.502], [2.845, 7.483, 17.646], [5.581, 5.57, 21.636], [3.051, 5.565, 21.831], [2.725, 0.314, 23.642], [9.567, 0.177, 19.884], [6.829, 2.064, 23.219], [0.763, 5.569, 19.597], [8.302, 5.566, 21.831], [6.83, 9.064, 23.22], [1.992, 5.484, 17.744], [1.582, 0.389, 19.828], [9.922, 3.665, 16.432], [7.974, 7.314, 23.643], [5.534, 3.818, 23.591], [5.578, 2.068, 21.634], [5.542, 5.501, 19.45], [1.58, 9.063, 23.221], [4.788, 4.101, 16.81], [9.129, 6.635, 15.977], [1.58, 5.564, 23.222], [4.166, 7.316, 22.12], [4.228, 9.106, 17.95], [10.065, 2.28, 14.198], [1.58, 2.064, 23.219], [0.284, 0.318, 23.593], [4.1, 4.162, 19.591], [9.417, 3.815, 22.119], [9.416, 7.317, 22.119], [0.283, 7.32, 23.595], [0.329, 2.069, 21.636], [6.485, 0.559, 18.725], [1.77, 0.293, 15.365], [0.534, 5.502, 16.095], [8.626, 7.398, 18.149], [3.052, 9.064, 21.831], [1.562, 3.694, 19.535], [8.515, 4.115, 18.239], [7.975, 0.314, 23.642], [1.494, 1.915, 17.76], [0.866, 2.057, 15.667], [8.988, 2.059, 18.342], [2.724, 7.312, 23.644], [3.051, 2.067, 21.83], [4.697, 6.411, 17.695], [8.302, 9.066, 21.831], [3.064, 0.303, 18.437], [2.726, 3.814, 23.645], [9.762, 7.366, 19.96], [9.415, 0.316, 22.118], [4.23, 0.155, 20.035], [8.294, 0.082, 17.935], [7.505, 8.75, 19.152], [4.165, 0.316, 22.118], [5.533, 0.319, 23.592], [0.331, 5.57, 21.637], [8.302, 2.066, 21.829], [5.533, 7.318, 23.595], [0.537, 9.124, 19.55], [0.33, 9.068, 21.635], [2.062, 3.723, 15.748], [9.959, 5.679, 18.082], [6.83, 5.564, 23.221], [5.58, 9.068, 21.636], [1.83, 7.388, 19.43], [9.641, 3.909, 20.001], [7.976, 3.814, 23.644], [0.231, 2.025, 19.497], [0.659, 7.011, 12.531], [0.519, 9.412, 15.955], [7.62, 8.735, 16.692], [0.942, 5.582, 14.185], [4.072, 1.852, 17.67], [1.784, 9.372, 17.762], [9.156, 2.674, 12.118], [9.773, 0.602, 16.269], [7.363, 5.912, 18.558], [2.855, 4.976, 13.779], [1.31, 7.47, 16.28], [6.193, 6.279, 15.485], [8.396, 2.461, 15.389], [2.911, 3.604, 17.904], [7.351, 3.675, 16.631], [7.196, 1.147, 16.389], [4.764, 7.335, 20.029], [7.624, 7.614, 15.163], [6.048, 2.365, 17.681], [4.098, 8.199, 10.512], [5.561, 2.529, 12.153]]}, "structure_after_r2SCAN": {"cell_angstrom": [10.5, 10.5, 29.0], "elements": "O Si Si O O Si Si O O Si O O Si O O O O O Si O O O O O O O O O Si O O Si O O O Si Si O O O Si O O O Si O O Si O O Si Si Si O Si O O O O Si O O Si Si Si O Si Si O O O O O O Hf O Hf Hf O O O O Hf Hf O Hf O O O O O O Hf Hf O O Hf Hf O O Hf O O Hf Hf O O O O Hf Hf O O Hf O O Hf O O O O O Hf O O Hf O Hf O Hf O O O O Hf O O O Hf O O O O Hf Na Zr O O O O Na O O Zr O O Zr Zr O O O Zr Zr O O", "tags": "011101000001011010001111010101010000000011110111101000111001010111011001112211222121221112221211221122122221111211211122121212111222221211221121111111111111111111111", "positions_angstrom": [[0.079, 10.281, 7.708], [6.089, 3.9, 12.966], [4.931, 5.955, 16.038], [1.15, 3.584, 9.889], [1.404, 2.57, 7.504], [6.774, 3.344, 9.1], [5.028, 10.358, 7.072], [2.867, 2.865, 5.394], [10.083, 4.404, 7.727], [9.795, 4.608, 6.116], [2.537, 8.238, 8.476], [4.892, 4.476, 13.836], [1.362, 2.436, 5.882], [9.001, 8.214, 11.68], [4.749, 0.262, 11.086], [9.0, 10.304, 5.548], [7.85, 6.649, 10.033], [5.268, 10.115, 8.651], [1.043, 3.939, 8.304], [8.203, 4.44, 5.765], [8.723, 9.123, 9.236], [3.558, 6.381, 15.28], [1.534, 1.311, 11.239], [0.765, 9.408, 10.091], [4.459, 1.349, 6.768], [9.963, 10.549, 12.225], [0.972, 0.906, 5.492], [8.062, 3.865, 10.05], [0.024, 10.211, 6.07], [3.152, 6.454, 12.252], [4.045, 9.175, 6.539], [4.941, 1.857, 10.841], [6.815, 3.069, 7.548], [0.403, 8.743, 5.549], [2.076, 5.134, 7.909], [9.358, 0.05, 8.76], [3.682, 5.298, 8.131], [0.218, 3.483, 5.355], [10.279, 6.094, 5.666], [7.656, 1.917, 5.429], [7.168, 5.248, 10.441], [10.027, 8.765, 14.098], [7.434, 3.31, 13.63], [6.099, 2.038, 9.717], [0.621, 7.326, 6.289], [3.716, 5.683, 9.725], [3.576, 2.518, 10.269], [5.111, 9.468, 10.175], [6.563, 8.886, 10.624], [2.228, 7.192, 6.078], [9.11, 9.339, 12.898], [4.264, 2.882, 6.24], [7.805, 0.562, 6.294], [8.265, 0.832, 7.839], [0.376, 0.282, 10.91], [6.656, 5.13, 11.954], [6.034, 4.797, 9.34], [6.435, 10.212, 6.29], [4.238, 3.925, 7.497], [3.19, 6.858, 10.717], [4.31, 6.599, 7.377], [1.533, 7.043, 10.363], [3.308, 7.849, 7.087], [2.144, 2.825, 10.978], [1.103, 8.055, 9.155], [9.803, 1.041, 9.929], [7.058, 3.302, 5.977], [8.002, 8.228, 10.388], [7.634, 9.431, 13.489], [5.545, 3.432, 5.36], [0.199, 7.421, 7.873], [2.281, 3.617, 12.343], [9.871, 9.327, 17.64], [6.716, 3.898, 18.941], [4.159, 4.139, 21.893], [0.277, 4.142, 23.367], [5.572, 9.525, 19.294], [2.842, 7.779, 17.403], [5.574, 5.894, 21.41], [3.045, 5.889, 21.605], [2.719, 0.638, 23.416], [9.571, 0.486, 19.652], [6.823, 2.388, 22.993], [0.778, 5.85, 19.388], [8.296, 5.889, 21.605], [6.824, 9.388, 22.993], [1.966, 5.759, 17.484], [1.585, 0.689, 19.607], [10.025, 3.953, 16.236], [7.968, 7.638, 23.417], [5.528, 4.142, 23.365], [5.572, 2.392, 21.408], [5.523, 5.819, 19.236], [1.574, 9.387, 22.995], [4.858, 4.446, 16.689], [9.091, 6.863, 15.826], [1.574, 5.888, 22.996], [4.16, 7.639, 21.894], [4.221, 9.417, 17.724], [10.125, 2.554, 14.008], [1.573, 2.388, 22.993], [0.278, 0.642, 23.366], [4.098, 4.471, 19.378], [9.411, 4.139, 21.893], [9.41, 7.641, 21.893], [0.277, 7.644, 23.369], [0.323, 2.393, 21.41], [6.489, 0.874, 18.549], [1.746, 0.505, 15.113], [0.422, 5.851, 15.919], [8.605, 7.697, 17.977], [3.046, 9.388, 21.605], [1.579, 3.983, 19.3], [8.507, 4.421, 18.059], [7.969, 0.638, 23.416], [1.514, 2.191, 17.539], [0.946, 2.308, 15.443], [8.996, 2.371, 18.125], [2.718, 7.636, 23.418], [3.045, 2.391, 21.604], [4.71, 6.766, 17.483], [8.295, 9.39, 21.605], [3.069, 0.606, 18.205], [2.72, 4.138, 23.419], [9.748, 7.695, 19.752], [9.409, 0.64, 21.892], [4.222, 0.478, 19.8], [8.282, 0.378, 17.765], [7.485, 9.07, 18.934], [4.159, 0.64, 21.892], [5.527, 0.643, 23.366], [0.325, 5.894, 21.411], [8.296, 2.39, 21.603], [5.527, 7.642, 23.369], [0.546, 9.424, 19.344], [0.324, 9.392, 21.409], [2.284, 3.836, 15.508], [9.94, 5.992, 17.916], [6.824, 5.888, 22.995], [5.574, 9.392, 21.41], [1.819, 7.676, 19.18], [9.668, 4.219, 19.781], [7.97, 4.138, 23.418], [0.248, 2.322, 19.272], [0.8, 7.312, 12.58], [0.481, 9.689, 15.8], [7.652, 9.053, 16.474], [0.964, 5.722, 14.052], [4.092, 2.148, 17.435], [1.776, 9.67, 17.54], [9.207, 2.874, 11.993], [9.777, 0.912, 16.071], [7.345, 6.221, 18.373], [2.886, 5.031, 13.764], [1.308, 7.773, 16.029], [6.214, 6.606, 15.288], [8.484, 2.685, 15.264], [2.928, 3.893, 17.684], [7.41, 3.954, 16.424], [7.202, 1.42, 16.223], [4.738, 7.652, 19.807], [7.646, 7.933, 14.96], [6.065, 2.664, 17.49], [4.074, 8.248, 10.485], [5.468, 2.646, 12.119]]}, "run_times": ["melt and quench of 2 cells with the learned potential PET-MAD, 64 runs (165 atoms): 2,110 to 6,546 s each on 4 vCPUs (AMD EPYC, Intel Xeon).", "r²SCAN relaxation, 128 runs (165 atoms): 109 to 1,124 s each on 16 vCPUs (AMD EPYC, Intel Xeon).", "HSE06 single point, 4 runs (165 atoms): 453 to 757 s each on 16 vCPUs (AMD EPYC)."]}